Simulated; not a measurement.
{"formula": "LaIr2GeAs", "space_group": "P4/nmm", "property": "optical response and colour of a metal", "method": {"name": "r²SCAN", "program": "dft", "known_error": "In our tests on 21 metals, its reflectance near 633 nm missed the measured one by 4 percentage points in the median, but by 19 to 28 in copper, TiN and AuAl₂, and in an earlier test by 38 in VN."}, "notes": ["The spectrum is that of independent particles, without local fields or spin–orbit coupling. The free electrons' damping isn't calculated, but taken as 0.1 eV. The transitions between bands are smeared by 0.1 eV, and their lifetimes, which would smooth peaks and dips, are left out.", "A reflectance is a flat surface's at normal incidence, and the colour is that of its mirror reflection in daylight. They and ε are means over polarisations. The film is free-standing and has that mean ε, and the sunlight is AM1.5G. The sphere is far smaller than the wavelength, and a value for a range is a mean over photon energy.", "r²SCAN misplaces the f levels of La, so the transitions from or to them are unreliable.", "The lowest plasmon is taken as the first energy at which ε₁ rises through zero with an ε₂ under 2, or under 5 if that zero is sharp. The strongest peak of energy loss can lie far higher. Over 8 eV ε₁ often grazes zero, so the plasmon can be many eV wide, and another zero could have counted. Its energy hasn't been tested against measurement."], "structure": {"origin_choice": 2, "cell": {"a": 4.364, "c": 9.859}, "sites": [["La", "2c", 0.25, 0.25, 0.259], ["Ir", "2a", 0.75, 0.25, 0], ["Ir", "2c", 0.25, 0.25, 0.6152], ["Ge", "2c", 0.25, 0.25, 0.8689], ["As", "2b", 0.75, 0.25, 0.5]], "relaxed_in": "r²SCAN", "starting_structure": "a calculated one from the Open Quantum Materials Database"}, "values": {"unscreened_plasma_energy_of_free_electrons_eV": 3.55, "least_unscreened_plasma_energy_over_polarisations_eV": 2.31, "polarisation_of_plasmon_and_onset": "across c", "lowest_plasmon_eV": 16.74, "interband_onset_eV": null, "reflectance_percent": {"450 nm": 45, "550 nm": 42, "633 nm": 45, "650 nm": 45}, "permittivity_at_633_nm": {"ε1": 3.9, "ε2": 15}, "interband_ε2": {"0.5 eV": 40, "0.75 eV": 28, "1 eV": 31, "1.25 eV": 26, "1.5 eV": 22, "2 eV": 15, "3 eV": 12, "5 eV": 11}, "colour_CIELAB": {"L*": 72, "a*": 3, "b*": -1, "C*": 3}, "sunlight_absorbed_by_an_opaque_piece_percent": 49, "daylight_through_a_10_nm_film_percent": 32, "width_of_hyperbolic_range_eV": 0.0, "absorption_of_a_small_sphere_in_water_um2_per_um3": {"400 to 700 nm": 15, "700 to 1350 nm": 6.3}, "mean_interband_ε2_from_800_to_2500_nm": 28}, "ground_state": {"method": "r²SCAN", "program": "dft", "energy_above_hull_meV_per_atom": 0, "magnetic_order": "none"}, "notes_on_the_results": {"notes": ["The free electrons' plasma energy is 3.55 eV (4.0 across c and 2.3 along c). The plasmon is given for light polarised across c, where the crystal conducts best. That polarisation's ε₁ first rises through zero at 1.06 eV, but with an ε₂ of 25 that is too damped to count as a plasmon. The lowest zero that is sharp, or has little loss, is the plasmon at 16.74 eV.", "Up to 8 eV, the mean ε₂ of the transitions between bands has a local peak of 12 at 4.9 eV. For light polarised across c, the ε₂ of the transitions between bands is already over 1 at 0.3 eV, the lowest energy that is looked at, so no onset is given. A clear window, in which it stays under 1 just above the plasmon, is looked for only where the plasmon lies under 5 eV.", "At 633 nm, depending on the polarisation, it reflects 48% across c and 40% along c, a contrast of 8 points.", "The absorption of a small sphere of it in water has no strong, clear peak between 0.5 and 5 eV, but rises to 42 μm² per μm³ by 5 eV. The sphere's plasmon needs ε₁ near −3.5 and a small ε₂.", "From 0.34 eV to 1.05 eV, ε₁ is negative for one polarisation and positive for another, and that is the widest of several such stretches. But to count as hyperbolic it has to be larger in size than ε₂ in both, and no such range is 0.05 eV wide. Within that stretch it comes nearest at 0.66 eV, where ε is −18 + 34i across c and 18 + 32i along c."]}, "run_times": {"this_property": ["r²SCAN single point with independent-particle optics (10 atoms, 294 k-points, 147-point k-mesh for the optics, 175 bands, k·p interpolation between the k-points): 96 s on 4 vCPUs (AMD EPYC)."]}}